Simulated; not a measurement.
{"formula": "K2Be2SnF8", "space_group": "R-3m", "property": "band gap", "method": {"name": "HSE06, without phonons or spin–orbit coupling, but for the values that name the coupling", "program": "dft"}, "notes": ["HSE06's band edges were sought on its k-mesh, at points where the ground state's bands lie at or near their edges, and where its own levels pointed to a narrower gap. So a place that symmetry doesn't fix is usually taken from those bands, and is only rough.", "The change that spin–orbit coupling makes to the gap is from HSE06 made self-consistent with it.", "Coordinates of k are in the reciprocal axes of the conventional cell."], "values": {"band_gap_eV": 5.94, "gap_type": "indirect", "valence_top_at": "near k = (0.25, 0.38, 1)", "conduction_bottom_at": "zone-boundary point k = (0.5, 0, 0.5)", "least_direct_gap_eV": 6.03, "least_direct_gap_at": "zone-boundary point k = (0.5, 0, 0.5)", "band_gap_with_spin_orbit_eV": 5.88, "least_direct_gap_with_spin_orbit_eV": 5.96}, "structure": {"cell": {"a": 5.384, "c": 20.339}, "sites": [["K", "6c", 0, 0, 0.2018], ["Be", "6c", 0, 0, 0.401], ["Sn", "3a", 0, 0, 0], ["F", "6c", 0, 0, 0.3259], ["F", "18h", 0.1574, 0.8426, 0.5733]], "relaxed_in": "r²SCAN", "starting_structure": "a calculated one, made by putting other elements into a structure from the Materials Project or the Crystallography Open Database and relaxing it with the learned potential PET-OMat"}, "ground_state": {"method": "r²SCAN", "program": "dft", "energy_above_hull_meV_per_atom": 19, "band_gap_eV": 5.03, "band_gap_with_spin_orbit_eV": 4.96, "magnetic_order": "none"}, "notes_on_the_results": {"on_the_method": {"known_error": "In our tests on ten ionic halides to which it gave 4 to 6 eV, HSE06 was 1.1 to 2.6 eV narrower than the measured band gap."}}, "run_times": {"this_property": ["HSE06 single point with band energies, 2 runs (13 atoms, bands at 2 k-points): 10 s (36 k-points) and 14 s (25 k-points) on 16 vCPUs (Intel Xeon).", "HSE06+SOC single point with band energies (13 atoms, 25 k-points, bands at 2 k-points): 48 s on 16 vCPUs (Intel Xeon).", "Together these used 19 vCPU-minutes."]}}